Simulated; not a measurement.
{"formula": "Ba2PbOsO6", "space_group": "P-1", "property": "plasma frequency and Fermi velocity", "method": {"name": "r²SCAN", "program": "The DFT code and BoltzTraP2 26.3.1", "known_error": "In our tests on 28 metals, its plasma frequencies missed the measured ones by 13% in the median and were mostly too high, most of all in the magnets Fe and FeSn, at 1.7 and 2.6 times the measured."}, "notes": ["BoltzTraP2 interpolated the bands from 1688 irreducible k-points. The sums over the Fermi surface are at 300 K, without spin–orbit coupling. The plasma frequency is Drude's, unscreened. All electrons are taken to have one mean free path λ, which isn't calculated. Correlations that make electrons heavier are left out.", "These are the figures of the magnetic order that is given, and can change much with that order.", "The remaining notes are on the crystal's structure and ground state.", "The crystal's structure is within 0.1 Å of space group C2/m.", "Without a U, r²SCAN can turn an insulating oxide or halide with moments into a metal.", "The magnetic orders were compared without spin–orbit coupling, which is strong on Os, and can change which is lowest.", "r²SCAN can give a metal moments that are too large, or that the real one lacks, and can choose the wrong order."], "structure": {"cell": {"a": 6.006, "b": 6.012, "c": 6.119, "alpha": 118.57, "beta": 90.68, "gamma": 119.86}, "sites": [["Ba", "2i", 0.2468, 0.493, 0.7386], ["Pb", "1a", 0, 0, 0], ["Os", "1f", 0.5, 0, 0.5], ["O", "2i", 0.2262, 0.9895, 0.6676], ["O", "2i", 0.2888, 0.924, 0.2053], ["O", "2i", 0.319, 0.5573, 0.3279]], "relaxed_in": "r²SCAN", "starting_structure": "a calculated one, made by putting other elements into a structure from the Materials Project or the Crystallography Open Database and relaxing it with the learned potential PET-OMat"}, "values": {"plasma_frequency_eV": 1.07, "rms_fermi_velocity_1e5_m_per_s": 1.41, "resistivity_times_mean_free_path_1e-16_ohm_m2": 68.9, "lowest_plasma_frequency_eV": 0.87, "highest_plasma_frequency_eV": 1.31, "resistivity_times_mean_free_path_along_best_axis_1e-16_ohm_m2": 48.2, "resistivity_times_mean_free_path_along_worst_axis_1e-16_ohm_m2": 100, "spin_polarisation_of_current_percent": 100}, "ground_state": {"method": "r²SCAN", "program": "dft", "energy_above_hull_meV_per_atom": 49, "magnetic_order": "ferromagnetic"}, "notes_on_the_results": {"notes": ["The plasma frequency is 1.31 eV at 9° from [101], 0.98 at 5° from [110] and 0.87 at 9° from [011], with a root mean square of 1.07.", "The resistivity times λ is 48.2 × 10⁻¹⁶ Ω m² at 6° from [101], 78.2 at 5° from [110] and 100 at 7° from [011], with a harmonic mean of 68.9.", "The mean plasma frequency is 1.07 eV for the majority spin and 0.00 eV for the minority spin, which add in squares. In these sums the two spins have 0.35 and 0.00 states per eV and atom. With one relaxation time, the current's spin polarisation is 100%, in favour of the majority spin.", "The remaining notes are on the crystal's structure and ground state.", "The crystal's relaxation began in space group R-3 with 10 atoms in the primitive cell, and didn't keep that symmetry.", "Spin–orbit coupling takes the ground state's density of states at the Fermi level from 0.37 to 0.29 per eV per atom."]}, "run_times": {"this_property": ["r²SCAN single point with band energies, 6 runs (10 atoms, 8×8×8 k-mesh, spin-polarised): from 49 s (bands at 320 k-points) to 98 s (bands at 666 k-points) on 16 vCPUs (Intel Xeon), summing to 7.5 min.", "BoltzTraP2, band interpolation and Boltzmann transport, 3 runs (10 atoms): from 3 s (5 bands, 260 irreducible k-points) to 13 s (4 bands, 1,688 irreducible k-points) on 4 vCPUs (AMD EPYC), summing to 19 s.", "Together these used 2.0 vCPU-hours."]}}